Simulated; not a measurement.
{"formula": "CrMo2S4", "space_group": "C2/c", "property": "electronic permittivity and Born charges", "method": {"name": "HSE06 perturbation theory, with the ions held, on the structure from r²SCAN, in its magnetic order and averaged over that order's domains", "program": "dft", "known_error": "In our tests of HSE06 on 15 magnetic insulators, beside four in which it gave no value or didn't finish, the electronic permittivity was typically 6% from the measured one, and no crystal's mean error was much over 10%, except in two compounds of Eu, whose values were 20 and 51% too high, but no tested crystal had a moment on a 4d or 5d metal."}, "notes": ["HSE06, or a U, can also open a gap in a crystal that is really a metal, and an insulator's response then doesn't apply to it.", "The indices and the reflectance, at normal incidence, hold well below the gap and above the vibrations, and the polarisability is by Clausius and Mossotti's relation. A single permittivity is a mean over directions, and the single index and the reflectance follow from the mean electronic permittivity. The principal indices are listed lowest first, and the birefringence is their spread.", "Tensors have x along a and y in the plane of a and b, and a Born tensor is that of the atom at its site's listed position, with a row for each direction of the field. An element's sites are numbered in the structure's order.", "The structure's stability wasn't tested in HSE06.", "The remaining notes are on the crystal's structure and ground state.", "A measured crystal that otherwise matches it is reported with a distortion to a lower symmetry, which the calculated one lacks.", "r²SCAN can give a metal moments that are too large, or that the real one lacks, and can choose the wrong order."], "caution": "Some of these results are doubtful; see the notes after them.", "structure": {"cell": {"a": 11.921, "b": 6.555, "c": 13.018, "beta": 113.76}, "sites": [["Cr", "4e", 0, 0.1235, 0.25], ["Cr", "4e", 0, 0.6318, 0.25], ["Mo", "8f", 0.1532, 0.1491, 0.5064], ["Mo", "8f", 0.1604, 0.3983, 0.0077], ["S", "8f", 0.0039, 0.1302, 0.606], ["S", "8f", 0.0111, 0.3824, 0.1133], ["S", "8f", 0.2167, 0.1279, 0.3545], ["S", "8f", 0.2338, 0.3777, 0.8655]], "relaxed_in": "r²SCAN", "starting_structure": "a measured one from the Crystallography Open Database"}, "values": {"electronic_permittivity": 15.3, "refractive_index": 3.91, "principal_refractive_indices": [3.392, 3.865, 4.404], "birefringence": 1.013, "reflectance_below_the_gap": 0.351, "electronic_polarisability_Å3_per_formula_unit": 23.0, "electronic_permittivity_tensor": [[13.4, 0, 1.7], [0, 19.4, 0], [1.7, 0, 13.0]], "born_charges_e": [{"site": "Cr1", "mean": 1.66, "tensor": [[1.48, 0, -0.18], [0, 0.64, 0], [0.6, 0, 2.85]]}, {"site": "Cr2", "mean": 1.91, "tensor": [[0.61, 0, 0.54], [0, 2.05, 0], [0.2, 0, 3.06]]}, {"site": "Mo1", "mean": 0.89, "tensor": [[1.05, -0.01, 0.06], [-0.18, 1.35, -0.03], [0.16, 0.09, 0.28]]}, {"site": "Mo2", "mean": -0.24, "tensor": [[0.23, 0.11, 0.08], [0.51, -1.22, -0.08], [-0.47, 0.22, 0.26]]}, {"site": "S1", "mean": -1.5, "tensor": [[-1.35, 0.02, -0.17], [0.23, -1.58, -0.03], [0.03, -0.19, -1.58]]}, {"site": "S2", "mean": -0.68, "tensor": [[-0.93, -0.15, 0.04], [-0.06, -0.34, -0.38], [0.17, -0.33, -0.77]]}, {"site": "S3", "mean": -0.16, "tensor": [[-0.09, -0.01, -0.06], [0.14, 0.34, -0.09], [-0.52, -0.15, -0.73]]}, {"site": "S4", "mean": -0.09, "tensor": [[0.05, -0.06, -0.12], [0.12, 0.1, 0.22], [0.24, -0.18, -0.42]]}]}, "ground_state": {"method": "r²SCAN", "program": "dft", "energy_above_hull_meV_per_atom": 15, "magnetic_order": "antiferromagnetic"}, "notes_on_the_results": {"notes": ["The crystal has no gap in r²SCAN, and a separate run found one of 0.83 eV in HSE06.", "Where the gap without exact exchange is narrow or closed, as it is here, HSE06's electronic permittivity can be far off.", "The remaining notes are on the crystal's structure and ground state.", "The crystal's relaxation began in space group Cc with 28 atoms in the primitive cell, and ended within 0.03 Å of the higher symmetry of space group C2/c.", "The ground state's bands, in r²SCAN, touch or overlap only slightly, and that functional can close a real gap."]}, "run_times": {"this_property": ["HSE06 single point (56 atoms, 12 k-points, spin-polarised): 7.3 min on 16 vCPUs (Intel Xeon).", "HSE06 DFPT permittivity and Born charges with their ground state (56 atoms, 12 k-points, further k-points of its own for the field's response, spin-polarised): 1.8 h on 32 vCPUs (Intel Xeon).", "Together these used 59 vCPU-hours."]}}